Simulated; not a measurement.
{"title": "Oxidant's insertion, on hydroxylated rutile SnO₂(110), with 4.7 terminal OH and 4.7 bridging OH per nm²: first Sn(NMe₂)₄ binds at O–H and loses NMe₂ as HNMe₂; and in this step O₃ enters a C–H bond of the grafted group's NMe₂", "sort": "oxidant's insertion", "process": "Steps of this sort occur in a co-reactant's half-cycle of atomic layer deposition. These molecules and this surface are one of many combinations that were calculated for comparison, and need not be a working process.", "equation": "O–Sn(NMe₂)₃* + O₃ → O–Sn(NMe₂)₂(NMeCH₂–OOOH)*", "notation": "A star marks what is bound to the surface. The atoms before a grafted atom count the surface's hydrogens that its ligands have taken, and it may be bonded to more. NMe₂ is dimethylamido.", "surface": "hydroxylated rutile SnO₂(110), with 4.7 terminal OH and 4.7 bridging OH per nm², carrying the product of O–H* + Sn(NMe₂)₄ → O–Sn(NMe₂)₃* + HNMe₂. Its Sn atom is bonded to one O and one OH of the face's own", "molecules": ["Sn(NMe₂)₄, tetrakis(dimethylamido)tin (TDMASn)", "O₃, ozone"], "series": [{"series": "on several surfaces: first Sn(NMe₂)₄ binds at X–H and loses NMe₂ as HNMe₂; and in this step O₃ enters a C–H bond of the grafted group's NMe₂", "what_changes": "the surface", "here": "hydroxylated rutile SnO₂(110), with 4.7 terminal OH and 4.7 bridging OH per nm²"}], "method": {"slab": "The slab was cut from the bulk crystal, with 4 trilayers, of which the lowest 2 are held. Water was split on it, at places that were sought with the learned potential PET-MAD and ranked in r²SCAN+rVV10. Its back has the same ending, which is held too. The cell has r²SCAN+rVV10's own lattice constants. Binding on this face changes with the number of layers. On the bare slab, split water is bound about 0.1 eV (6%) more weakly than with five or six. For this record DFT relaxed all but the 90 held atoms of the slab's 207 (Sn₄₉C₆H₄₁N₃O₁₀₈), in a periodic cell of 11.71 by 11.71 Å at 70° (1.29 nm²) that is 35 Å high.", "dft": "Plane-wave PAW DFT in our DFT code, with a cutoff of 540 eV (around which the plane waves fade out), the Γ point alone, Gaussian smearing of 0.01 eV and a dipole correction. Each gas is one molecule in a box, at the same cutoff. Structures were converged on r²SCAN+rVV10's own forces, to 0.03 eV/Å unless a doubt says otherwise, by our optimiser, in which a learned potential only chooses the next point. Each energy is then a single point with a search for lower electronic states, magnetic ones included. The values in HSE06-D3(BJ), rev-vdW-DF2 and RPBE are such single points on r²SCAN+rVV10's structures, and not those methods' own minima or saddles. RPBE has no dispersion term, so can put a state that dispersion binds, as it does a large adsorbed molecule, far too high.", "search": "Paths were searched with the potential PET-MAD (PET-MAD-S 1.6, learned from r²SCAN without spin), with D3(BJ) added. From 6 choices of reacting atoms it relaxed 288 poses with the bonds half made, tried to climb from 33 of them to saddles, and drove the bonds from 20 other starts, and found 19 paths, repeats included. A second learned potential made 174 further searches for saddles and relaxed 200 poses of the adsorbed gas. 9 of the lowest paths were then tried in DFT. The record gives one that runs downhill from the gas if there is one, and otherwise the lowest, preferring those without side reactions. Each saddle has a negative curvature in DFT, and was followed down on both sides. A lower path, or another reaction altogether, may exist. Any barrier between the gas and the path's start wasn't searched for in DFT.", "zero_point_terms": "They are harmonic, from the vibrations of 8 atoms at and around the reacting bonds, with all the others held. Each is for r²SCAN+rVV10's own states, and needn't suit a method whose value is between others."}, "known_errors": ["This sort of step hasn't been checked against measurements. Where 17 of our saddles' energies from the gas were set against experiments, mostly for small molecules on silicon and metals, r²SCAN+rVV10 was off by 0.38 eV on average (70% of their mean size), and too low in 16. On the same structures the error was 0.30 eV (55%) in rev-vdW-DF2, 0.28 eV (51%) in RPBE.", "In 97 random steps of this kind, searched with one potential, a second search with twice the tries found a path more than 0.1 eV lower, or one with no barrier, in 16, where barriers averaged 0.9 eV. Three slower ones hadn't ended, and neither search can find a mechanism that wasn't among its routes.", "On our structures, mostly of non-metals, VASP's single points repeated 133 of r²SCAN+rVV10's barriers to 0.008 eV on average (1% of their mean size), and 159 reaction energies to 0.012 eV (1%). A finer k-mesh moved such values by under 0.01 eV on average (under 1%), and by 0.17 eV at most.", "Energies are electronic ones, extrapolated to no smearing, with no zero-point, thermal or entropy terms and no spin–orbit coupling. They hold for this slab and coverage, and the slab's size wasn't varied for this case."], "doubts": ["Ozone is partly a diradical, which one determinant describes poorly, so its barriers are less sure than the others'.", "Some of these results are doubtful; see the notes after them."], "reacting_bonds": {"site_and_mechanism": "at a CH₃ bonded to one N", "bonds_to_form": ["C190–O208", "H195–O210"], "bonds_to_break": ["C190–H195"]}, "outcome": "Two saddles were found on the path.", "values": [{"quantity": "barrier", "definition": "The energy of saddle 2 less that of intermediate 1. It's the path's largest rise from a minimum to a later saddle.", "eV": {"r²SCAN+rVV10": 0.22, "HSE06-D3(BJ)": 0.35, "rev-vdW-DF2": 0.31, "RPBE": 0.52}, "agreement": "The slab's 3 methods with dispersion span 0.13 eV, or 59% of r²SCAN+rVV10's value.", "zero_point_term_to_add_eV": {"r²SCAN+rVV10": 0.01}}, {"quantity": "saddle's energy from the gas", "definition": "The energy of saddle 1 less that of the reactants apart. It's negative where the saddle lies below the gas's level.", "eV": {"r²SCAN+rVV10": -0.79, "HSE06-D3(BJ)": -0.45, "rev-vdW-DF2": -0.69, "RPBE": -0.09}, "agreement": "The slab's 3 methods with dispersion agree on the sign, and span 0.34 eV, or 43% of r²SCAN+rVV10's value. RPBE, without dispersion, has the same sign as r²SCAN+rVV10.", "zero_point_term_to_add_eV": {"r²SCAN+rVV10": -0.08}}, {"quantity": "reverse barrier", "definition": "The energy of saddle 1 less that of the path's end. It's the largest such rise on the way back from the path's end. In rev-vdW-DF2 and RPBE, another of the path's saddles or minima gives a larger value, which is the one given.", "eV": {"r²SCAN+rVV10": 1.97, "HSE06-D3(BJ)": 2.28, "rev-vdW-DF2": 1.82, "RPBE": 1.88}, "agreement": "The slab's 3 methods with dispersion span 0.46 eV, or 23% of r²SCAN+rVV10's value.", "zero_point_term_to_add_eV": {"r²SCAN+rVV10": -0.23}}, {"quantity": "adsorption energy, with the surface already a radical", "definition": "The energy of the adsorbed complex less that of the reactants apart. In that state the surface already has unpaired spins, so the gas isn't merely adsorbed. Only places near the reacting sites were searched.", "eV": {"r²SCAN+rVV10": -0.98, "HSE06-D3(BJ)": -0.67, "rev-vdW-DF2": -0.81, "RPBE": -0.16}, "agreement": "The slab's 3 methods with dispersion agree on the sign, and span 0.31 eV, or 32% of r²SCAN+rVV10's value. RPBE, without dispersion, has the same sign as r²SCAN+rVV10.", "zero_point_term_to_add_eV": {"r²SCAN+rVV10": 0.02}}, {"quantity": "reaction energy", "definition": "The energy of the path's end less that of the reactants apart. It's negative where the step releases energy. The product is the minimum in which this path ends, and may not be the lowest.", "eV": {"r²SCAN+rVV10": -2.76, "HSE06-D3(BJ)": -2.73, "rev-vdW-DF2": -2.42, "RPBE": -1.59}, "agreement": "The slab's 3 methods with dispersion agree on the sign, and span 0.34 eV, or 12% of r²SCAN+rVV10's value. RPBE, without dispersion, has the same sign as r²SCAN+rVV10.", "zero_point_term_to_add_eV": {"r²SCAN+rVV10": 0.15}}], "rate_constants": {"about": "log₁₀ of rates in s⁻¹ over one saddle at one site, by harmonic transition-state theory. Each takes its method's energies, and r²SCAN+rVV10's quantum vibrations of the atoms that the zero-point terms cover, with those under 50 cm⁻¹ raised to that. The spread is that of the methods with dispersion. It isn't the whole error, since tunnelling, other paths, anharmonic motion and the other atoms' entropy are left out. None is given where a barrier is too low for the theory, or from a molecule that the method binds by under 3kT. They haven't been checked against measurements, and aren't rates of growth or etching.", "tables": [{"of": "From intermediate 1 over saddle 2.", "rates": [{"celsius": 100, "log10_per_second": {"r²SCAN+rVV10": 8.3, "HSE06-D3(BJ)": 6.6, "rev-vdW-DF2": 7.1, "RPBE": 4.3}, "spread_in_decades": 1.7}, {"celsius": 200, "log10_per_second": {"r²SCAN+rVV10": 9.0, "HSE06-D3(BJ)": 7.6, "rev-vdW-DF2": 8.0, "RPBE": 5.8}, "spread_in_decades": 1.4}, {"celsius": 300, "log10_per_second": {"r²SCAN+rVV10": 9.4, "HSE06-D3(BJ)": 8.3, "rev-vdW-DF2": 8.6, "RPBE": 6.8}, "spread_in_decades": 1.1}, {"celsius": 400, "log10_per_second": {"r²SCAN+rVV10": 9.7, "HSE06-D3(BJ)": 8.7, "rev-vdW-DF2": 9.0, "RPBE": 7.5}, "spread_in_decades": 1.0}]}, {"of": "Backwards from the path's end over saddle 1. In rev-vdW-DF2 and RPBE another saddle or minimum gives a larger rise, so there the step is probably slower.", "rates": [{"celsius": 100, "log10_per_second": {"r²SCAN+rVV10": -9.5, "HSE06-D3(BJ)": -13.7, "rev-vdW-DF2": -6.2, "RPBE": -3.1}, "spread_in_decades": 7.5}, {"celsius": 200, "log10_per_second": {"r²SCAN+rVV10": -4.3, "HSE06-D3(BJ)": -7.6, "rev-vdW-DF2": -1.8, "RPBE": 0.7}, "spread_in_decades": 5.8}, {"celsius": 300, "log10_per_second": {"r²SCAN+rVV10": -1.0, "HSE06-D3(BJ)": -3.7, "rev-vdW-DF2": 1.2, "RPBE": 3.2}, "spread_in_decades": 4.9}, {"celsius": 400, "log10_per_second": {"r²SCAN+rVV10": 1.4, "HSE06-D3(BJ)": -0.9, "rev-vdW-DF2": 3.2, "RPBE": 5.0}, "spread_in_decades": 4.1}]}]}, "notes": ["A separate search over sites and conformers found no product of this equation alone that lies more than 0.05 eV below this path's.", "HSE06-D3(BJ)'s values are less sure, since the program warned of intermediate 1 and saddle 2 (gap may close).", "rev-vdW-DF2's values are less sure, since the program warned of the adsorbed complex (changed order)."], "states": {"about": "All of these are r²SCAN+rVV10's, unless a key names another method. An atom's number is its place in the cell, and a bonded neighbour is any atom within about 1.3 times the sum of the covalent radii, which at a saddle can be a mere contact. Energies count from the surface before the step, with any arriving gas far away. An imaginary wavenumber is from DFT's curvature along a direction that the optimiser's model gave, so its size is a lower limit. Stiff vibrations are the harmonic ones above 1300 cm⁻¹, of the atoms around the reacting bonds alone. Atoms' moments are Hirshfeld's. A slab's gap and edges are those of the whole thin slab at its k-points, surface states and underside included, so they aren't the material's own. Where a molecule has no bound empty level, its LUMO is a state of its box. The dipole is the whole cell's, and is positive where its positive end is on top.", "in_order": [{"state": "the surface before the step", "is": "a minimum", "lengths_Å": {"C190–H195": 1.1}, "stiff_vibrations_per_cm": [1442, 1464, 1501, 2927, 2961, 3049], "bonded_neighbours_Å": {"C190": "H194 1.09, H193 1.10, H195 1.10, N191 1.45", "H195": "C190 1.10"}, "bader_charges_e": {"C190": 0.4, "H195": -0.03}, "gap_eV": {"r²SCAN+rVV10": 0.05, "HSE06-D3(BJ)": 0.6}, "band_edges_from_the_vacuum_eV": {"HSE06-D3(BJ)": {"highest_filled": -5.28, "lowest_empty": -4.68}}, "dipole_e_Å": 0.39}, {"state": "the arriving gas", "is": "a molecule of O₃", "bonded_neighbours_Å": {"O208": "O209 1.27", "O210": "O209 1.27"}, "bader_charges_e": {"O208": -0.1, "O210": -0.1}, "moments_muB": {"molecule": 0.0, "O208": 0.34, "O210": -0.34}, "homo_lumo_gap_eV": {"r²SCAN+rVV10": 2.37, "HSE06-D3(BJ)": 4.42}}, {"state": "the adsorbed complex", "is": "a minimum off the path, the lowest that was found with the gas whole, which may lie at another site", "energy_eV": -0.98, "lengths_Å": {"O210–H178": 1.6, "O210–H176": 1.74}, "stiff_vibrations_per_cm": [1375, 1421, 1461, 2725, 3015, 3182], "bonded_neighbours_Å": {"H176": "O172 0.98", "H178": "O171 1.01", "O210": "O209 1.37"}, "bader_charges_e": {"H176": 0.62, "H178": 0.64, "O210": -0.49, "sum over the atoms from the gas": -0.7}, "moments_muB": {"cell": 0.0, "N191": -0.48, "O209": 0.33, "O208": 0.31, "O210": 0.14}, "gap_eV": {"r²SCAN+rVV10": 0.3, "HSE06-D3(BJ)": 1.07}, "dipole_e_Å": 0.34}, {"state": "the path's start", "is": "a minimum", "energy_eV": -0.84, "lengths_Å": {"C190–O208": 3.33, "H195–O210": 1.9, "C190–H195": 1.13}}, {"state": "saddle 1", "is": "a saddle", "energy_eV": -0.79, "lengths_Å": {"C190–O208": 3.39, "H195–O210": 1.36, "C190–H195": 1.26}, "angles_deg": {"H195–C190–O208": 43, "C190–H195–O210": 170}, "imaginary_wavenumber_per_cm": 694, "stiff_vibrations_per_cm": [1390, 1457, 1486, 2972, 3156], "bonded_neighbours_Å": {"C190": "H193 1.09, H194 1.10, H195 1.26, N191 1.38", "H195": "C190 1.26", "O208": "O209 1.30", "O210": "O209 1.37"}, "bader_charges_e": {"C190": 0.37, "H195": 0.3, "O208": -0.29, "O210": -0.39, "sum over the atoms from the gas": -0.62}, "moments_muB": {"cell": 0.0, "O208": 0.35, "N191": -0.25, "O209": 0.24, "C190": -0.12}, "gap_eV": {"r²SCAN+rVV10": 0.08, "HSE06-D3(BJ)": 0.81}, "dipole_e_Å": 0.1}, {"state": "intermediate 1", "is": "a minimum", "energy_eV": -2.45, "lengths_Å": {"C190–O208": 3.35, "H195–O210": 1.01, "C190–H195": 2.87}, "stiff_vibrations_per_cm": [1452, 1489, 1699, 2811, 3079, 3225], "bonded_neighbours_Å": {"C190": "H193 1.08, H194 1.09, N191 1.27", "H195": "O210 1.01", "O208": "O209 1.25", "O210": "H195 1.01, O209 1.54"}, "bader_charges_e": {"C190": 0.78, "H195": 0.63, "O208": -0.17, "O210": -0.66, "sum over the atoms from the gas": -0.77}, "moments_muB": {"cell": 0.01, "O208": 0.52, "O209": 0.37}, "gap_eV": {"r²SCAN+rVV10": 0.03, "HSE06-D3(BJ)": 0.17}, "dipole_e_Å": 1.1}, {"state": "saddle 2", "is": "a saddle", "energy_eV": -2.23, "lengths_Å": {"C190–O208": 2.12, "H195–O210": 1.0, "C190–H195": 3.01}, "angles_deg": {"H195–C190–O208": 58, "C190–H195–O210": 101}, "imaginary_wavenumber_per_cm": 181, "stiff_vibrations_per_cm": [1440, 1462, 1582, 3086, 3096, 3221], "bonded_neighbours_Å": {"C190": "H193 1.08, H194 1.09, N191 1.30", "H195": "O210 1.00", "O208": "O209 1.30", "O210": "H195 1.00, O209 1.52"}, "bader_charges_e": {"C190": 0.77, "H195": 0.62, "O208": -0.3, "O210": -0.69, "sum over the atoms from the gas": -0.99}, "moments_muB": {"cell": 0.03, "O208": 0.25, "O209": 0.18}, "gap_eV": {"r²SCAN+rVV10": 0.02, "HSE06-D3(BJ)": 0.05}, "dipole_e_Å": 0.68}, {"state": "the path's end", "is": "a minimum", "energy_eV": -2.76, "lengths_Å": {"C190–O208": 1.48, "H195–O210": 1.0, "C190–H195": 2.84}, "stiff_vibrations_per_cm": [1365, 1502, 1568, 2947, 3095, 3125], "bonded_neighbours_Å": {"C190": "H193 1.09, H194 1.10, N191 1.40, O208 1.48", "H195": "O210 1.00", "O208": "O209 1.42, C190 1.48", "O210": "H195 1.00, O209 1.44"}, "bader_charges_e": {"C190": 0.85, "H195": 0.62, "O208": -0.51, "O210": -0.65, "sum over the atoms from the gas": -1.23}, "gap_eV": {"r²SCAN+rVV10": 0.18, "HSE06-D3(BJ)": 0.9}, "dipole_e_Å": 0.13}]}, "structures": {"about": "Positions in Å of the reacting groups and the atoms that hold them, with the vacuum along +z. The slab is periodic in its plane, so two bonded atoms may be printed a cell apart. The minima and saddles are r²SCAN+rVV10's.", "the path's start": "C190 4.48 13.35 21.94; N191 4.43 12.07 22.55; H193 4.15 13.30 20.90; H194 3.86 14.07 22.49; H195 5.52 13.78 21.93; O208 6.83 14.33 24.08; O209 6.76 15.34 23.28; O210 6.93 15.05 22.01", "saddle 1": "C190 4.45 13.31 21.97; N191 4.42 12.06 22.56; H193 4.20 13.30 20.91; H194 3.91 14.07 22.54; H195 5.60 13.83 21.98; O208 6.76 14.18 24.30; O209 6.64 15.08 23.37; O210 6.73 14.57 22.10", "saddle 2": "C190 4.36 13.23 22.25; N191 4.27 12.02 22.69; H193 4.68 13.41 21.23; H194 3.87 14.04 22.78; H195 5.73 15.73 21.25; O208 6.07 14.03 23.22; O209 6.15 15.32 23.10; O210 6.63 15.65 21.69", "the path's end": "C190 4.69 13.28 22.27; N191 4.40 11.97 22.66; H193 4.69 13.39 21.19; H194 4.01 14.02 22.73; H195 5.69 15.73 21.23; O208 6.03 13.63 22.78; O209 6.16 15.03 22.93; O210 6.58 15.56 21.65"}, "notes_on_the_results": {"doubts": ["The prepared surface is metastable. In r²SCAN+rVV10 the step before also gave a product 0.53 eV lower, in which a further proton or ligand had moved.", "In the adsorbed complex the surface's own atoms have moments of 0.8 μB in all, where they had almost none. So an electron has already passed, or a bond has opened, and any value that counts from that state isn't from the unreacted gas.", "The barrier counts from intermediate 1, in which a bond has already changed, and which lies 1.47 eV below the whole adsorbed gas."]}, "run_times": ["search for the lowest product with the learned potential PET-MAD and D3(BJ), 2 runs (210 to 217 atoms): 912 to 1,504 s each on 16 vCPUs (AMD EPYC).", "first guesses at the step's saddles with the learned potential PET-MAD and D3(BJ), 2 runs (210 to 217 atoms): 755 to 1,012 s each on 16 vCPUs (AMD EPYC).", "relaxations with a learned potential, and not DFT, 3 runs (207 to 210 atoms): 35 to 61 s each on one shared H100.", "checks of the proposed structures with the learned potential PET-MAD and D3(BJ), 3 runs (210 to 217 atoms): 65 to 692 s each on 8 vCPUs (AMD EPYC, Intel Xeon).", "r²SCAN+rVV10 relaxation in our DFT code, with the learned potential PET-MAD choosing the steps, 15 runs (180 to 210 atoms): 51 to 10,411 s each on 16 vCPUs (AMD EPYC, Intel Xeon).", "r²SCAN+rVV10 single point in our DFT code, with a search for lower electronic states, 19 runs (180 to 210 atoms): 71 to 2,130 s each on 16 vCPUs (AMD EPYC, Intel Xeon, Intel Xeon 6975P-C).", "r²SCAN+rVV10 relaxation of a molecule in our DFT code, with the learned potential PET-MAD choosing the steps (37 atoms): 37 s on 16 vCPUs (AMD EPYC).", "r²SCAN+rVV10 single point of a molecule in our DFT code, with a search for lower electronic states (37 atoms): 30 s on 16 vCPUs (AMD EPYC).", "search for the step's paths with the learned potential PET-MAD and D3(BJ) (210 atoms): 14,334 s on 16 vCPUs (AMD EPYC).", "searches for saddles and their ends with a learned potential, and not DFT, 3 runs (210 atoms): 51 to 475 s each on one shared H100.", "turning groups about their bonds, with no energies: 5 s on 4 vCPUs (AMD EPYC).", "r²SCAN+rVV10 relaxation of a molecule in our DFT code, with the learned potential PET-MAD choosing the steps, 2 runs (3 atoms): 18 to 55 s each on 8 vCPUs (AMD EPYC).", "r²SCAN+rVV10 single point of a molecule in our DFT code, with a search for lower electronic states, 2 runs (3 atoms): 31 to 55 s each on 8 vCPUs (AMD EPYC).", "r²SCAN+rVV10 search for saddles and their ends in our DFT code, with the learned potential PET-MAD choosing the steps (210 atoms): 36,863 s on 16 vCPUs (Intel Xeon).", "rev-vdW-DF2 single point of a molecule in our DFT code, with a search for lower electronic states (3 atoms): 19 s on 8 vCPUs (AMD EPYC).", "RPBE single point of a molecule in our DFT code, with a search for lower electronic states (3 atoms): 10 s on 8 vCPUs (AMD EPYC).", "HSE06-D3(BJ) single point of a molecule in our DFT code, with a search for lower electronic states (3 atoms): 12 s on 8 vCPUs (AMD EPYC).", "rev-vdW-DF2 single point in our DFT code, with a search for lower electronic states (207 atoms): 272 s on 16 vCPUs (AMD EPYC).", "RPBE single point in our DFT code, with a search for lower electronic states (207 atoms): 405 s on 16 vCPUs (Intel Xeon).", "HSE06-D3(BJ) single point in our DFT code, with a search for lower electronic states (207 atoms): 24 s on one H100.", "rev-vdW-DF2 single points on 5 structures in our DFT code, with a search for lower electronic states (210 atoms): 1,931 s on 16 vCPUs (Intel Xeon).", "RPBE single points on 5 structures in our DFT code, with a search for lower electronic states (210 atoms): 2,688 s on 16 vCPUs (Intel Xeon).", "HSE06-D3(BJ) single points on 5 structures in our DFT code, with a search for lower electronic states (210 atoms): 114 s on one H100.", "r²SCAN+rVV10 force constants by finite differences in our DFT code, 6 runs (207 to 210 atoms): 634 to 7,665 s each on 16 vCPUs (AMD EPYC, Intel Xeon).", "r²SCAN+rVV10 force constants by finite differences in our DFT code (3 atoms): 103 s on 8 vCPUs (AMD EPYC)."]}